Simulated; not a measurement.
{"formula": "AgMnV2O7", "space_group": "C2", "property": "relaxed structure and formation energy", "method": {"name": "r²SCAN+U (U = 1.7 eV on Mn and 1 eV on V)", "program": "dft", "known_error": "On oxides and halides with a U in our tests, it missed measured formation enthalpies by 0.03 eV per atom and volumes by 1% on average. Its competing phases and elements may have used any of our builds. Put on one zero, their energies agreed within 0.13 meV per atom in nine of ten, but about one magnetic run in fifty ended in another state."}, "notes": ["A learned potential took the relaxation's first steps, and DFT finished it. No distortion of lower symmetry was looked for, except any that an order of spins or orbitals brings, so the crystal may be unstable against one.", "The hull is built from a list of measured and predicted phases of these elements, in the same method. Most of those were relaxed by a learned potential and then loosely by DFT, which in a few left the potential's cell as it was.", "The energies of the metals with a U, and of O₂, F₂ and Cl₂, each have a shift that is fitted to measured formation enthalpies.", "A label such as O1 counts that element's sites, in the structure's order.", "The formation energy is relative to fcc Ag, Mn's fitted energy, V's fitted energy and O₂'s fitted energy.", "Our list of phases has no other structure of this formula, so none was compared.", "In our tests on oxides, the gap in r²SCAN with a U missed measured ones by 0.5 eV on average, and was about as often too wide as too narrow.", "r²SCAN+U can choose the wrong magnetic order, or give one to a crystal that really has none."], "caution": "Some of these results are doubtful; see the notes after them.", "values": {"formation_energy_eV_per_atom": -1.985, "energy_above_hull_meV_per_atom": 10, "band_gap_eV": 0.65, "gap_is_direct": true, "least_direct_gap_eV": 0.65, "density_g_per_cm3": 4.37, "volume_Å3_per_atom": 13.02, "magnetic_order": "ferromagnetic", "kind_of_order_is_decided_in_this_method": true, "net_moment_μB_per_formula_unit": 4.0, "dimensions_of_bonding": 3, "is_polar": true, "nearest_neighbours_Å": {"V–O": 1.67, "Mn–O": 1.92, "Ag–O": 2.25}, "neighbours": {"Ag": "6 O (2 at 2.25, 2 at 2.31 and 2 at 2.86 Å) [distorted AgO₆ trigonal prism; 2 more O at 3.23 Å]", "Mn": "6 O (2 at 1.92, 2 at 1.96 and 2 at 2.19 Å) [MnO₆ octahedron, uneven bonds, angles 84 to 100°]", "V": "4 O at 1.67 to 1.79 Å [VO₄ tetrahedron]", "O1": "2 V at 1.79 Å (136° apart) and 2 Ag at 2.86 Å", "O2 and O4": "1 V at 1.67 to 1.72 Å, 1 Mn at 1.96 to 2.19 Å and 1 Ag at 2.25 to 2.31 Å", "O3": "1 V at 1.70 Å and 1 Mn at 1.92 Å (V–O–Mn 158°)"}, "shortest_distances_of_other_pairs_Å": {"Ag–V": 3.06, "Ag–Mn": 3.31, "V–V": 3.32, "Mn–V": 3.33}, "lowest_mixture_of_other_formulas": [{"formula": "MnV2O6", "space_group": "C2/m", "share_of_atoms": 0.351, "formation_energy_eV_per_atom": -2.333, "structure_is_from": "the Materials Project"}, {"formula": "AgVO3", "space_group": "Cm", "share_of_atoms": 0.325, "formation_energy_eV_per_atom": -1.739, "structure_is_from": "the Materials Project"}, {"formula": "AgMn4O8", "space_group": "I4/m", "share_of_atoms": 0.169, "formation_energy_eV_per_atom": -1.712, "structure_is_from": "OQMD"}, {"formula": "AgV3O8", "space_group": "P2_1/m", "share_of_atoms": 0.156, "formation_energy_eV_per_atom": -2.076, "structure_is_from": "the Materials Project"}], "energy_above_that_mixture_meV_per_atom": 10}, "structure": {"cell": {"a": 7.399, "b": 8.299, "c": 4.862, "beta": 106.3}, "sites": [["Ag", "2a", 0, 0, 0], ["Mn", "2a", 0, 0.3985, 0], ["V", "4c", 0.2032, 0.7388, 0.4173], ["O", "2b", 0, 0.8189, 0.5], ["O", "4c", 0.1216, 0.2264, 0.2638], ["O", "4c", 0.1472, 0.5561, 0.257], ["O", "4c", 0.2299, 0.3659, 0.802]], "relaxed_in": "r²SCAN+U (U = 1.7 eV on Mn and 1 eV on V)", "before_relaxation": {"source": "a calculated one from the Open Quantum Materials Database", "space_group": "C2", "cell": {"a": 7.3, "b": 8.385, "c": 4.836, "beta": 105.54}, "sites": [["Ag", "2a", 0, 0, 0], ["Mn", "2a", 0, 0.3984, 0], ["V", "4c", 0.2082, 0.7358, 0.4144], ["O", "2b", 0, 0.8123, 0.5], ["O", "4c", 0.1148, 0.2223, 0.2638], ["O", "4c", 0.1596, 0.5531, 0.2512], ["O", "4c", 0.2284, 0.3713, 0.8046]]}}, "notes_on_the_results": {"notes": ["Through its 6 O, Ag shares edges with 1 Mn and 2 V, and corners with 2 Ag (Ag–O–Ag 117°), 2 Mn and 4 V. Through its 6 O, Mn shares an edge with 1 Ag, and corners with 2 Ag and 6 V. Through its 4 O, V shares an edge with 1 Ag, and corners with 2 Ag, 3 Mn and 1 V (V–O–V 136°).", "Occupations of the d shells' natural orbitals, out of 1 for each spin, with U = 1.7 eV on Mn and 1 eV on V: Mn, majority 0.99 × 3, 0.97, 0.45 and minority 0.23, 0.13, 0.08, 0.06 × 2; V, majority 0.38, 0.34 × 2, 0.31 × 2 and minority 0.36, 0.33, 0.31, 0.29, 0.28.", "The electrons with a U may settle in several states, and this is the lowest that a search found in this cell.", "The band gap is direct, at a point near k = (0.46, 0, 0.11). Both edges of the gap belong to the majority spin. The conduction bands are as low at the zone-boundary point k = (0, 0, 0.5), to within 0.01 eV. Here k is in the reciprocal axes of the conventional cell."]}, "run_times": {"relaxation_and_ground_state": ["The learned potential PET-OMat, first guess at the structure, which DFT may not use (11 atoms): 7 s on 4 vCPUs (AMD EPYC).", "r²SCAN+U single point, 11 runs (11 atoms, spin-polarised): from 12 s (40 k-points, light settings) to 24 s (144 k-points, light settings) on 4 vCPUs (AMD EPYC), summing to 3.6 min.", "r²SCAN+U single point, 11 runs (spin-polarised): from 15 s (22 atoms, 72 k-points, light settings) to 98 s (44 atoms, 96 k-points) on 16 vCPUs (AMD EPYC), summing to 5.7 min.", "r²SCAN+U search for the lowest filling of the orbitals, 2 runs (11 atoms, spin-polarised, light settings): 11 s (18 k-points) and 13 s (3×3×3 k-mesh) on 4 vCPUs (AMD EPYC).", "r²SCAN+U relaxation (11 atoms, 147 k-points, spin-polarised, 9 steps): 25 s on 16 vCPUs (AMD EPYC).", "r²SCAN+U single point with band energies, 2 runs (11 atoms, 384 k-points, spin-polarised): 24 s (bands at 29 k-points) and 37 s (bands at 267 k-points) on 16 vCPUs (AMD EPYC).", "Together these used 2.2 vCPU-hours."]}}